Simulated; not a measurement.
{"film": "amorphous In–Ga–Zn oxide (In:Ga:Zn = 3:2:1)", "defect": "one added H", "method": "Plane-wave PAW DFT in VASP 6.6.1, with the potentials In_d, Ga_d_GW, Zn, O and H, at 450 eV, in a periodic amorphous cell of about 72 metal atoms, made self-consistent at the one k-point (¼, ¼, ¼). Each run begins with a rough one in PBEsol, which in a charged cell gives a BRMIX warning, as it starts from neutral atoms. Every run is a single point at a structure that r²SCAN relaxed in our DFT code, in a cell that a learned potential had quenched. A defect's structure is a minimum from a search about one site. It needn't be the lowest there, nor its charge the stable one. The cell has one defect for about 100 O, and a uniform background cancels any charge. Its O are matched to the perfect film's by the least movement, which also names any vacant site, and a distance from the defect is from the nearest of that site and its H. r²SCAN and LAK are meta-GGAs, and HSE06 is a screened hybrid. A shift is a core electron's binding energy, as XPS sees it, less its element's mean in the perfect cell. An initial-state shift has no hole, and is that of the depth of r²SCAN's 1s level, for the metals too. A shift with the hole comes from the cost in total energy of taking an electron from one atom's O 1s, In 3d, Ga 2p or Zn 2p shell and out of the cell, while the valence electrons relax, without spin, and the atoms and the other core electrons are held. That cost less the 1s level's depth is set against its mean over eight O, or two atoms of that metal, drawn at random from the perfect cell, and the difference is added to the initial-state shift. A defect's cell is aligned with the perfect one on the levels of the half of the atoms that lie furthest from the defect. The atoms described are any hydroxyl's O, the nearest metal to any H on metal and, where electrons are trapped, the nearby metal or pair of metals whose spheres gain most s electrons in r²SCAN. Beside an H, those must also match the metals that hold the electrons in our DFT code. If that leaves no O or no metal, the most changed one is added, which is that within 4 Å whose 1s level the defect moves most, up or down. In, Ga and Zn count as bonded to O within 2.65, 2.35 and 2.5 Å, and to H within 2.45, 2.2 and 2.25, and H to O within 1.3.", "film's_making": "The film is modelled by 8 cubic, periodic and stoichiometric cells of 174 atoms, with no surface and no hydrogen of their own. A learned potential cooled each from a melt, at 10 K/ps from 1,900 to 700 K, at no pressure. r²SCAN relaxed the cells to zero pressure, though a cube keeps a shear stress of about 1 GPa, and aged them: it put a vacancy (neutral, and +2) or a proton at each O, or a hydride beside each metal atom, relaxed, undid that and relaxed again, and kept any form that was over 0.04 eV lower with no O–O or metal–metal bond. A wider search can still find lower ones. A sputtered or ALD film isn't made so, and its structure may differ.", "known_errors": "An initial-state shift can have the wrong sign beside a defect: in our first 450 or so defects, r²SCAN's hole added 0.4 to 1.0 eV at a hydroxyl, and took 0.3 to 1.0 eV from a metal with trapped electrons, 0.2 ± 0.1 from a hydride's metal and 0.1 ± 0.2 from an O beside a vacancy. Beside a charged defect that was alone, with no free carriers, the shifts would be roughly 0.2 eV higher for each positive charge and lower for each negative one, which can be 100% of them, and that isn't added. The few drawn atoms leave the zero of the shifts with a hole unsure by about 0.04 eV, or 8% of a shift of 0.5 eV. In five defects' cells, a cutoff of 600 eV or four k-points moved r²SCAN's shifts by at most 0.01 eV, or 2% of their mean size. Between gases, such shifts were within about 5% of those of PySCF with all electrons, though each metal had only two or three gases. No larger cell was tried, and no second code has repeated a film.", "lab_check": "Against hydroxyls' measured O 1s shifts in eight crystalline hydroxides and oxyhydroxides, r²SCAN's were 14% (0.16 eV) off on average, mostly too small, which passes our bar of 25%. LAK's and HSE06's were 12% off. In amorphous InGaZnO₄, ZnGa₂O₄ and ZnAl₂O₄, seven separations of O 1s from a metal's line, less the same in that metal's own oxide, were 92% (0.23 eV) off in r²SCAN, which misses that bar, though the sources themselves scatter by 0.1 to 0.3 eV. The shifts of metal–metal bonds in GaSe and InSe had the right sign and were 33% too small, but are too few for a test. No shift at a vacancy or a hydride was checked.", "series": "XPS shifts: added H atoms in amorphous In–Ga–Zn oxide (In:Ga:Zn = 3:2:1)", "cell": {"name": "cell 2, site 170", "atoms_with_no_defect": "In36 Ga24 Zn12 O102", "side_Å": 13.08, "film's_density_g/cm³": 6.15}, "charge": "−1", "hydrogen_is": "a hydroxyl", "atoms_within_4_Å_of_the_defect_or_described_below,_by_their_numbers_in_this_cell,_xyz_in_Å": "H 174: 0.00 0.00 0.00; O 132: 0.29 0.83 0.42; O 105: -1.37 -0.94 -1.17; Ga 55: 2.15 0.83 0.72; O 80: 2.07 -1.20 0.79; In 33: -1.14 0.82 2.37; In 8: -1.43 0.95 -2.31; O 97: -2.48 -0.55 1.55; In 34: 0.02 -2.19 -2.13; O 168: 0.39 -0.43 3.02; Ga 39: -2.96 -0.88 -0.20; In 28: 0.72 -2.26 2.02; O 93: 1.74 -1.15 -2.45; O 170: -1.07 -3.00 1.33; O 125: 3.27 0.95 -0.81; O 116: -1.38 2.77 1.75; O 173: 0.46 1.66 -3.14; In 23: -2.38 2.68 -0.16; O 79: 2.08 2.85 1.02; In 10: 2.40 0.90 -2.88; O 160: 0.62 -3.82 -0.91; Zn 65: 0.29 3.62 1.66", "about_this_form": ["A wider search in r²SCAN has since found a lower form at this site and charge.", "Its H is bonded as at charge +1, and metals nearby trap the two further electrons. Except in Ga-rich films with no In, such forms nearly always lie over their site's form at +1 in HSE06, even with the Fermi level at the conduction edge.", "The film doesn't go back once this defect is undone, so its changes include a lasting rearrangement."], "atoms": [{"line": "O 1s of atom 132", "is": "a hydroxyl's O", "neighbours_(and_how_many_O_each_metal_has)": "Ga at 1.88 Å (5 O), In at 2.42 Å (5 O); H at 0.972 Å", "from_the_defect_Å": 0.97, "in_the_perfect_film": "In at 2.06 Å (5 O), In at 2.07 Å (5 O), In at 2.11 Å (5 O)", "moved_from_there_Å": 2.67, "initial-state_shift_in_r²SCAN_eV": 0.22, "of_which_the_change_from_the_perfect_film_eV": 0.82, "shift_with_the_hole_eV": {"r²SCAN": 0.97, "LAK": 1.11, "HSE06": 0.98}}, {"line": "In 3d of atom 8", "is": "a metal with a share of the trapped electrons", "neighbours": "O at 2.16, 2.18, 2.21 and 2.37 Å; nearest metal In at 2.92 Å", "from_the_defect_Å": 2.87, "in_the_perfect_film": "O at 2.06, 2.07, 2.10, 2.19 and 2.30 Å; nearest metal Ga at 3.16 Å", "moved_from_there_Å": 0.36, "s_electrons_gained_in_r²SCAN": 0.12, "initial-state_shift_in_r²SCAN_eV": 0.32, "of_which_the_change_from_the_perfect_film_eV": 0.23, "shift_with_the_hole_eV": {"r²SCAN": -0.18, "LAK": -0.2, "HSE06": -0.23}}, {"line": "In 3d of atom 23", "is": "a metal with a share of the trapped electrons", "neighbours": "O at 2.09, 2.12, 2.15 and 2.50 Å; nearest metal In at 2.92 Å", "from_the_defect_Å": 3.59, "in_the_perfect_film": "O at 2.03, 2.04, 2.07, 2.16 and 2.44 Å; nearest metal Ga at 3.27 Å", "moved_from_there_Å": 0.71, "s_electrons_gained_in_r²SCAN": 0.09, "initial-state_shift_in_r²SCAN_eV": -0.25, "of_which_the_change_from_the_perfect_film_eV": 0.22, "shift_with_the_hole_eV": {"r²SCAN": -0.75, "LAK": -0.82, "HSE06": -0.82}}], "other_atoms_within_4_Å": {"columns": "the atom (and its neighbours), its distance from the defect in Å, its initial-state shift in r²SCAN, and the change in that from the perfect film, in eV", "rows": ["O 105 (In2Ga) 2.04 0.20 0.00", "Ga 55 (5 O, was 4 O) 2.41 0.14 -0.03", "O 80 (InGa2) 2.52 -0.33 -0.40", "In 33 (5 O, was 4 O) 2.76 -0.32 -0.41", "O 97 (In2Ga) 2.98 -0.06 -0.16", "In 34 (5 O) 3.06 0.14 0.12", "O 168 (In3) 3.07 -0.23 -0.36", "Ga 39 (4 O) 3.10 0.26 -0.01", "In 28 (5 O) 3.11 -0.20 -0.28", "O 93 (In2Ga) 3.21 0.05 0.00", "O 170 (In2Ga) 3.45 -0.13 -0.01", "O 125 (InGa2Zn) 3.50 0.58 -0.03", "O 116 (In2Zn) 3.55 -0.54 -0.41", "O 173 (In4) 3.59 0.32 -0.21", "O 79 (In2GaZn, was InGaZn) 3.67 -0.39 -0.23", "In 10 (6 O) 3.85 0.30 0.05", "O 160 (InGa2) 3.98 0.27 0.06", "Zn 65 (4 O) 3.99 -0.48 -0.15"]}, "initial-state_shifts_in_r²SCAN_of_the_cell's_101_O_other_than_a_hydroxyl's": {"mean_change_from_the_perfect_film_of_the_11_within_4_Å_eV": -0.16, "greatest_eV": {"here": 0.99, "at_the_same_sites_in_the_perfect_film": 0.97}, "number_over_+0.8_eV": {"here": 2, "at_the_same_sites_in_the_perfect_film": 3}}, "rough_addition_to_the_shifts_beside_the_defect_if_it_were_alone,_with_no_background_or_free_carriers,_as_a_point_charge_in_the_film's_calculated_static_permittivity_eV": -0.19, "mean_seconds_for_one_hole_on_16_vCPUs,_with_the_last_two_starting_from_r²SCAN's_orbitals": {"the start in PBEsol": 299, "r²SCAN": 442, "LAK": 548, "HSE06": 2856}, "run_times": ["r²SCAN ground state, with core levels and field gradients, in VASP, 2 runs (174 to 175 atoms): 659 to 671 s each on 16 vCPUs (AMD EPYC, Intel Xeon).", "single points with a core hole in r²SCAN, then LAK, then HSE06, in VASP, 3 runs (175 atoms): 3,449 to 4,610 s each on 16 vCPUs (AMD EPYC, Intel Xeon).", "LAK ground state, with core levels and field gradients, in VASP (175 atoms): 785 s on 16 vCPUs (Intel Xeon).", "HSE06 ground state, with core levels and field gradients, in VASP (175 atoms): 3,143 s on 16 vCPUs (Intel Xeon)."]}